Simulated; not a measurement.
{"formula": "ZrPt2In7", "space_group": "I4/mmm", "property": "electric field gradients and quadrupole couplings", "method": {"name": "r²SCAN", "program": "dft", "known_error": "These runs use's own PAW data, which differ from the ground state's."}, "notes": ["The gradients are for atoms at rest. Vzz is the tensor's principal value of largest size. A coupling is the size of eQVzz/h, for the isotope's tabulated quadrupole moment Q (Stone, IAEA, INDC(NDS)-0833, 2021). A site's number counts its element's sites in the structure's order.", "Spin–orbit coupling is left out, which can move the gradients at and beside Pt and In. In our tests it moved some heavy elements' by next to nothing, and Bi's in Bi₂Se₃ by over half.", "We haven't compared a gradient at Pt with measurement, so the known error doesn't cover it."], "caution": "Some of these results are doubtful; see the notes after them.", "values": {"sites": {"Zr": {"Vzz_1e21_V_per_m2": -2.18, "asymmetry": 0.0, "isotope": "91Zr", "quadrupole_coupling_size_MHz": 9.26, "highest_NQR_line_MHz": 2.78}, "Pt": {"Vzz_1e21_V_per_m2": 1.22, "asymmetry": 0.0, "Vzz_axis": "along c"}, "In1": {"Vzz_1e21_V_per_m2": 8.29, "asymmetry": 0.0, "isotope": "115In", "quadrupole_coupling_size_MHz": 155, "highest_NQR_line_MHz": 25.8}, "In2": {"Vzz_1e21_V_per_m2": -1.99, "asymmetry": 0.0, "isotope": "115In", "quadrupole_coupling_size_MHz": 37.1, "highest_NQR_line_MHz": 6.19}, "In3": {"Vzz_1e21_V_per_m2": 20.0, "asymmetry": 0.45, "isotope": "115In", "quadrupole_coupling_size_MHz": 374, "highest_NQR_line_MHz": 61.3}}}, "structure": {"cell": {"a": 4.545, "c": 21.33}, "sites": [["Zr", "2a", 0, 0, 0], ["Pt", "4e", 0, 0, 0.1728], ["In", "2b", 0, 0, 0.5], ["In", "4d", 0, 0.5, 0.25], ["In", "8g", 0, 0.5, 0.1029]], "relaxed_in": "r²SCAN", "starting_structure": "a calculated one, made by putting other elements into a structure from the Materials Project or the Crystallography Open Database and relaxing it with the learned potential PET-OMat"}, "ground_state": {"method": "r²SCAN", "program": "dft", "energy_above_hull_meV_per_atom": 18, "magnetic_order": "none"}, "notes_on_the_results": {"notes": ["At Pt, a coarser mesh of k-points changes the gradient by 18%.", "By Löwdin's projections in the DFT code, Pt's d orbitals hold 9.09 electrons, and dxy + dx²−y² − (dxz + dyz)/2 − dz² is −0.01, with z along the axis of Vzz. These counts move charge from anions to cations, so they compare only between sites with like neighbours, and to about 0.03 electron. A positive imbalance makes Vzz more positive, but uneven p orbitals, which aren't counted, often outweigh it.", "The gradient at Pt is what is left of large parts that cancel.", "At Zr, In1, In2 and In3, a coarser mesh of k-points may change the gradient by up to a quarter, or by 0.04 × 10²¹ V/m² where it is small."]}, "run_times": {"this_property": ["r²SCAN single point with electric field gradients (10 atoms, 1,944 k-points): 90 s on 4 vCPUs (Intel Xeon).", "r²SCAN single point with electric field gradients on a coarser k-mesh as a check (10 atoms, 800 k-points): 52 s on 4 vCPUs (Intel Xeon).", "r²SCAN single point (10 atoms, 512 k-points): 33 s on 4 vCPUs (AMD EPYC).", "Together these used 12 vCPU-minutes."]}}